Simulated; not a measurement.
{"material": "amorphous Hf₀.₈Er₀.₂O₁.₉ on GaN", "family": "amorphous insulators on GaN and silicon carbide", "design": {"channel": "GaN", "host": "Hf", "guest": "Er", "share": 0.2, "nitrogen": 0}, "what": "one periodic stack of amorphous Hf₀.₈Er₀.₂O₁.₉ and GaN(0001), with two interfaces", "formula": "Er8Ga120Hf32H18N120O85", "method": "Quenched from the melt with the learned potential PET-MAD, and partly relaxed in r²SCAN (our DFT code) with the channel's inner planes held. The barriers use this stack's line-up, HSE06 edges for the channel, and dielectric-dependent PBE0 edges for the vibrating glass. The channel is two mirrored halves, whose backs are capped with hydrogen and face each other across a gap.", "check_against_measurements": {"summary": "Barriers for holes were compared with 18 photoemission values from three groups, mostly of simple oxides on GaN. A change of insulator within one group's values was 0.63 eV off, against 1.03 eV for predicting no change, but among the metal oxides alone it was hardly better than predicting no change. Barriers for electrons failed the same check (1.6 eV off, no better than no change), and oxynitrides, the interface's own dipole and the other properties are unchecked.", "properties": {"barrier for holes": {"bar": "missed, with an error in a change of 0.63 eV, where 0.5 was allowed and predicting no change gives 1.03", "least_change_taken_as_resolved": "0.65 eV"}}, "failed": {"barrier for electrons": "an error in a change of 1.63 eV, against a bar of 0.50 and 1.60 for predicting no change"}}, "known_limit": "Against 12 measured cases on GaN and SiC, ten of this method's conduction edges were within about 0.8 eV, as often high as low. MgO's was about 3 eV too low, and that of an oxide of Al and Ti 1.5 eV too high. So a change in the barrier for electrons between insulators was no better than predicting none. Where our DFT code holds a lanthanide's 4f shell in the core, it uses pslibrary's PAW files with an added f projector. That projector was set by agreement with VASP, so a repeat in VASP isn't wholly independent.", "caveats": ["The learned potential treated Er as Y. DFT has Er with its 4f shell in the core, so the edges leave out any 4f levels.", "By our own rule, a cell is partly crystallised if its cations' strongest Bragg peak is over half a perfect crystal's. Glassy ones have 0.15 to 0.4 of it, and some lie between.", "The hybrid's gaps of these glasses can miss those of real films by about 2 eV either way. Silica's is 9.9 eV against a measured 8.9 (Afanas'ev and Stesmans, 2000), and MgO's barriers on GaN are 2.3 eV for holes and 0.1 for electrons, against a measured 1.2 and 2.8 (Supardan and colleagues, 2019)."], "against_photoemission": "This very pair wasn't compared. In the check's HfO₂ on GaN, the barrier for holes is 0.31 eV above the median of 2 series of measurements (whose values span 1.3 eV). This design may miss by another amount.", "quench_ps": 13.8, "partly_crystallised": false, "strongest_bragg_peak_of_the_cations": 0.3, "barriers_ev": {"electrons": 1.814, "holes": 1.268}, "r2scan_gap_at_one_k_point_ev": 2.381, "largest_force_left_ev_angstrom": 0.058, "structure_from_learned_potential": {"lattice_angstrom": [[9.567, 5.524, 0.0], [-9.567, 5.524, 0.0], [0.0, 0.0, 45.683]], "sites_fractional": [["Ga", 0.0004, 0.4992, 0.6143], ["Ga", 0.1627, 0.831, 0.6139], ["Ga", 0.9982, 0.999, 0.6123], ["Ga", 0.1673, 0.3318, 0.6137], ["Ga", 0.3346, 0.666, 0.6158], ["Ga", 0.3317, 0.1654, 0.6119], ["Ga", 0.4985, 0.4978, 0.614], ["Ga", 0.6673, 0.8333, 0.6123], ["Ga", 0.4942, 0.9997, 0.614], ["Ga", 0.6659, 0.334, 0.6145], ["Ga", 0.8351, 0.6678, 0.6151], ["Ga", 0.8293, 0.1627, 0.6142], ["N", 0.1673, 0.6658, 0.6012], ["N", 0.3278, 0.9965, 0.5994], ["N", 0.1656, 0.1666, 0.5993], ["N", 0.3341, 0.5008, 0.6002], ["N", 0.4977, 0.8334, 0.6006], ["N", 0.5, 0.3324, 0.5997], ["N", 0.6666, 0.6637, 0.6004], ["N", 0.8317, 0.0009, 0.5988], ["N", 0.662, 0.1654, 0.6005], ["N", 0.8349, 0.5007, 0.6006], ["N", 0.9986, 0.8304, 0.5995], ["N", 0.9993, 0.3318, 0.6007], ["Ga", 0.167, 0.6664, 0.5578], ["Ga", 0.3325, 0.9991, 0.5569], ["Ga", 0.1665, 0.1669, 0.5568], ["Ga", 0.3338, 0.5006, 0.5575], ["Ga", 0.4992, 0.8331, 0.5576], ["Ga", 0.5007, 0.3336, 0.5571], ["Ga", 0.667, 0.666, 0.5575], ["Ga", 0.8331, 0.0006, 0.5567], ["Ga", 0.666, 0.1666, 0.5576], ["Ga", 0.8337, 0.5004, 0.5577], ["Ga", 0.9997, 0.8325, 0.5571], ["Ga", 0.9998, 0.333, 0.5576], ["N", 0.0, 0.5, 0.5433], ["N", 0.1667, 0.8333, 0.5433], ["N", 0.0, 0.0, 0.5433], ["N", 0.1667, 0.3333, 0.5433], ["N", 0.3333, 0.6667, 0.5433], ["N", 0.3333, 0.1667, 0.5433], ["N", 0.5, 0.5, 0.5433], ["N", 0.6667, 0.8333, 0.5433], ["N", 0.5, 0.0, 0.5433], ["N", 0.6667, 0.3333, 0.5433], ["N", 0.8333, 0.6667, 0.5433], ["N", 0.8333, 0.1667, 0.5433], ["Ga", 0.0, 0.5, 0.5005], ["Ga", 0.1667, 0.8333, 0.5005], ["Ga", 0.0, 0.0, 0.5005], ["Ga", 0.1667, 0.3333, 0.5005], ["Ga", 0.3333, 0.6667, 0.5005], ["Ga", 0.3333, 0.1667, 0.5005], ["Ga", 0.5, 0.5, 0.5005], ["Ga", 0.6667, 0.8333, 0.5005], ["Ga", 0.5, 0.0, 0.5005], ["Ga", 0.6667, 0.3333, 0.5005], ["Ga", 0.8333, 0.6667, 0.5005], ["Ga", 0.8333, 0.1667, 0.5005], ["N", 0.1667, 0.6667, 0.4865], ["N", 0.3333, 1.0, 0.4865], ["N", 0.1667, 0.1667, 0.4865], ["N", 0.3333, 0.5, 0.4865], ["N", 0.5, 0.8333, 0.4865], ["N", 0.5, 0.3333, 0.4865], ["N", 0.6667, 0.6667, 0.4865], ["N", 0.8333, 1.0, 0.4865], ["N", 0.6667, 0.1667, 0.4865], ["N", 0.8333, 0.5, 0.4865], ["N", 0.0, 0.8333, 0.4865], ["N", 1.0, 0.3333, 0.4865], ["Ga", 0.1667, 0.6667, 0.4436], ["Ga", 0.3333, 1.0, 0.4436], ["Ga", 0.1667, 0.1667, 0.4436], ["Ga", 0.3333, 0.5, 0.4436], ["Ga", 0.5, 0.8333, 0.4436], ["Ga", 0.5, 0.3333, 0.4436], ["Ga", 0.6667, 0.6667, 0.4436], ["Ga", 0.8333, 1.0, 0.4436], ["Ga", 0.6667, 0.1667, 0.4436], ["Ga", 0.8333, 0.5, 0.4436], ["Ga", 0.0, 0.8333, 0.4436], ["Ga", 1.0, 0.3333, 0.4436], ["N", 0.0, 0.5, 0.4296], ["N", 0.1667, 0.8333, 0.4296], ["N", 0.0, 0.0, 0.4296], ["N", 0.1667, 0.3333, 0.4296], ["N", 0.3333, 0.6667, 0.4296], ["N", 0.3333, 0.1667, 0.4296], ["N", 0.5, 0.5, 0.4296], ["N", 0.6667, 0.8333, 0.4296], ["N", 0.5, 0.0, 0.4296], ["N", 0.6667, 0.3333, 0.4296], ["N", 0.8333, 0.6667, 0.4296], ["N", 0.8333, 0.1667, 0.4296], ["Ga", 0.0, 0.5, 0.3868], ["Ga", 0.1667, 0.8333, 0.3868], ["Ga", 0.0, 0.0, 0.3868], ["Ga", 0.1667, 0.3333, 0.3868], ["Ga", 0.3333, 0.6667, 0.3868], ["Ga", 0.3333, 0.1667, 0.3868], ["Ga", 0.5, 0.5, 0.3868], ["Ga", 0.6667, 0.8333, 0.3868], ["Ga", 0.5, 0.0, 0.3868], ["Ga", 0.6667, 0.3333, 0.3868], ["Ga", 0.8333, 0.6667, 0.3868], ["Ga", 0.8333, 0.1667, 0.3868], ["N", 0.1667, 0.6667, 0.3728], ["N", 0.3333, 1.0, 0.3728], ["N", 0.1667, 0.1667, 0.3728], ["N", 0.3333, 0.5, 0.3728], ["N", 0.5, 0.8333, 0.3728], ["N", 0.5, 0.3333, 0.3728], ["N", 0.6667, 0.6667, 0.3728], ["N", 0.8333, 1.0, 0.3728], ["N", 0.6667, 0.1667, 0.3728], ["N", 0.8333, 0.5, 0.3728], ["N", 0.0, 0.8333, 0.3728], ["N", 1.0, 0.3333, 0.3728], ["H", 0.3333, 1.0, 0.3504], ["H", 0.1667, 0.1667, 0.3504], ["H", 0.3333, 0.5, 0.3504], ["H", 0.5, 0.8333, 0.3504], ["H", 0.6667, 0.6667, 0.3504], ["H", 0.6667, 0.1667, 0.3504], ["H", 0.8333, 0.5, 0.3504], ["H", 0.0, 0.8333, 0.3504], ["H", 1.0, 0.3333, 0.3504], ["Ga", 0.0027, 0.5014, 0.0001], ["Ga", 0.1691, 0.8331, 1.0], ["Ga", 0.0097, 0.0026, 0.9997], ["Ga", 0.1713, 0.3364, 0.0], ["Ga", 0.3426, 0.6715, 0.9997], ["Ga", 0.341, 0.1707, 0.9992], ["Ga", 0.5097, 0.5066, 0.0025], ["Ga", 0.6744, 0.8374, 0.0003], ["Ga", 0.5036, 0.0022, 0.9994], ["Ga", 0.6699, 0.3342, 0.9982], ["Ga", 0.841, 0.6718, 0.0032], ["Ga", 0.8389, 0.1691, 0.9999], ["N", 0.1718, 0.6671, 0.013], ["N", 0.336, 0.001, 0.0135], ["N", 0.1745, 0.171, 0.0137], ["N", 0.3392, 0.5037, 0.0145], ["N", 0.5074, 0.8374, 0.0142], ["N", 0.5061, 0.3357, 0.0136], ["N", 0.675, 0.6735, 0.0156], ["N", 0.842, 0.0041, 0.0133], ["N", 0.671, 0.169, 0.0133], ["N", 0.8348, 0.4996, 0.0141], ["N", 0.0075, 0.8379, 0.0154], ["N", 0.004, 0.3364, 0.014], ["Ga", 0.1674, 0.6667, 0.0564], ["Ga", 0.3337, 0.0, 0.0564], ["Ga", 0.1681, 0.1674, 0.0565], ["Ga", 0.3336, 0.5006, 0.0569], ["Ga", 0.5009, 0.8338, 0.0567], ["Ga", 0.501, 0.3331, 0.0567], ["Ga", 0.6677, 0.6681, 0.0577], ["Ga", 0.8347, 0.0006, 0.0565], ["Ga", 0.6671, 0.167, 0.0563], ["Ga", 0.833, 0.499, 0.0569], ["Ga", 0.0016, 0.8347, 0.0575], ["Ga", 0.0006, 0.3336, 0.0567], ["N", 0.0, 0.5, 0.0709], ["N", 0.1667, 0.8333, 0.0709], ["N", 0.0, 0.0, 0.0709], ["N", 0.1667, 0.3333, 0.0709], ["N", 0.3333, 0.6667, 0.0709], ["N", 0.3333, 0.1667, 0.0709], ["N", 0.5, 0.5, 0.0709], ["N", 0.6667, 0.8333, 0.0709], ["N", 0.5, 0.0, 0.0709], ["N", 0.6667, 0.3333, 0.0709], ["N", 0.8333, 0.6667, 0.0709], ["N", 0.8333, 0.1667, 0.0709], ["Ga", 0.0, 0.5, 0.1137], ["Ga", 0.1667, 0.8333, 0.1137], ["Ga", 0.0, 0.0, 0.1137], ["Ga", 0.1667, 0.3333, 0.1137], ["Ga", 0.3333, 0.6667, 0.1137], ["Ga", 0.3333, 0.1667, 0.1137], ["Ga", 0.5, 0.5, 0.1137], ["Ga", 0.6667, 0.8333, 0.1137], ["Ga", 0.5, 0.0, 0.1137], ["Ga", 0.6667, 0.3333, 0.1137], ["Ga", 0.8333, 0.6667, 0.1137], ["Ga", 0.8333, 0.1667, 0.1137], ["N", 0.1667, 0.6667, 0.1277], ["N", 0.3333, 1.0, 0.1277], ["N", 0.1667, 0.1667, 0.1277], ["N", 0.3333, 0.5, 0.1277], ["N", 0.5, 0.8333, 0.1277], ["N", 0.5, 0.3333, 0.1277], ["N", 0.6667, 0.6667, 0.1277], ["N", 0.8333, 1.0, 0.1277], ["N", 0.6667, 0.1667, 0.1277], ["N", 0.8333, 0.5, 0.1277], ["N", 0.0, 0.8333, 0.1277], ["N", 1.0, 0.3333, 0.1277], ["Ga", 0.1667, 0.6667, 0.1706], ["Ga", 0.3333, 1.0, 0.1706], ["Ga", 0.1667, 0.1667, 0.1706], ["Ga", 0.3333, 0.5, 0.1706], ["Ga", 0.5, 0.8333, 0.1706], ["Ga", 0.5, 0.3333, 0.1706], ["Ga", 0.6667, 0.6667, 0.1706], ["Ga", 0.8333, 1.0, 0.1706], ["Ga", 0.6667, 0.1667, 0.1706], ["Ga", 0.8333, 0.5, 0.1706], ["Ga", 0.0, 0.8333, 0.1706], ["Ga", 1.0, 0.3333, 0.1706], ["N", 0.0, 0.5, 0.1846], ["N", 0.1667, 0.8333, 0.1846], ["N", 0.0, 0.0, 0.1846], ["N", 0.1667, 0.3333, 0.1846], ["N", 0.3333, 0.6667, 0.1846], ["N", 0.3333, 0.1667, 0.1846], ["N", 0.5, 0.5, 0.1846], ["N", 0.6667, 0.8333, 0.1846], ["N", 0.5, 0.0, 0.1846], ["N", 0.6667, 0.3333, 0.1846], ["N", 0.8333, 0.6667, 0.1846], ["N", 0.8333, 0.1667, 0.1846], ["Ga", 0.0, 0.5, 0.2274], ["Ga", 0.1667, 0.8333, 0.2274], ["Ga", 0.0, 0.0, 0.2274], ["Ga", 0.1667, 0.3333, 0.2274], ["Ga", 0.3333, 0.6667, 0.2274], ["Ga", 0.3333, 0.1667, 0.2274], ["Ga", 0.5, 0.5, 0.2274], ["Ga", 0.6667, 0.8333, 0.2274], ["Ga", 0.5, 0.0, 0.2274], ["Ga", 0.6667, 0.3333, 0.2274], ["Ga", 0.8333, 0.6667, 0.2274], ["Ga", 0.8333, 0.1667, 0.2274], ["N", 0.1667, 0.6667, 0.2414], ["N", 0.3333, 1.0, 0.2414], ["N", 0.1667, 0.1667, 0.2414], ["N", 0.3333, 0.5, 0.2414], ["N", 0.5, 0.8333, 0.2414], ["N", 0.5, 0.3333, 0.2414], ["N", 0.6667, 0.6667, 0.2414], ["N", 0.8333, 1.0, 0.2414], ["N", 0.6667, 0.1667, 0.2414], ["N", 0.8333, 0.5, 0.2414], ["N", 0.0, 0.8333, 0.2414], ["N", 1.0, 0.3333, 0.2414], ["H", 0.3333, 1.0, 0.2637], ["H", 0.1667, 0.1667, 0.2637], ["H", 0.3333, 0.5, 0.2637], ["H", 0.5, 0.8333, 0.2637], ["H", 0.6667, 0.6667, 0.2637], ["H", 0.6667, 0.1667, 0.2637], ["H", 0.8333, 0.5, 0.2637], ["H", 0.0, 0.8333, 0.2637], ["H", 1.0, 0.3333, 0.2637], ["O", 0.1616, 0.644, 0.7042], ["O", 0.1695, 0.8639, 0.7143], ["O", 0.0887, 0.3437, 0.8452], ["O", 0.07, 0.9546, 0.8564], ["O", 0.9262, 0.6116, 0.7578], ["Hf", 0.4601, 0.4894, 0.8784], ["O", 0.852, 0.3238, 0.8527], ["Hf", 0.4007, 0.8349, 0.8608], ["O", 0.711, 0.4488, 0.821], ["O", 0.8366, 0.8406, 0.9086], ["O", 0.1218, 0.8033, 0.8115], ["O", 0.1863, 0.3588, 0.9605], ["Hf", 0.7548, 0.1274, 0.873], ["Hf", 0.2551, 0.1161, 0.8708], ["O", 0.1722, 0.4391, 0.7988], ["O", 0.0077, 0.4968, 0.6564], ["O", 0.7762, 0.5693, 0.9143], ["Hf", 0.8723, 0.1432, 0.7266], ["O", 0.393, 0.7046, 0.8279], ["O", 0.0018, 0.343, 0.7044], ["O", 0.9757, 0.5022, 0.959], ["O", 0.3437, 0.8668, 0.7813], ["Hf", 0.828, 0.3237, 0.6772], ["O", 0.5104, 0.3546, 0.7041], ["O", 0.0365, 0.1644, 0.7546], ["O", 0.3064, 0.9472, 0.8512], ["O", 0.6896, 0.361, 0.6549], ["O", 0.3594, 0.1618, 0.9583], ["O", 0.5313, 0.6488, 0.9124], ["O", 0.8554, 0.6906, 0.9631], ["Hf", 0.2958, 0.7905, 0.7364], ["Hf", 0.519, 0.2723, 0.9229], ["Hf", 0.0892, 0.444, 0.8808], ["O", 0.7226, 0.9522, 0.7055], ["Er", 0.4474, 0.1844, 0.7384], ["O", 0.2309, 0.0398, 0.7623], ["O", 0.4507, 0.7639, 0.7239], ["Er", 0.1973, 0.3927, 0.753], ["O", 0.129, 0.0908, 0.9063], ["O", 0.8907, 0.6841, 0.8534], ["Hf", 0.9786, 0.66, 0.9336], ["O", 0.6367, 0.3684, 0.7596], ["Hf", 0.1784, 0.4946, 0.6805], ["O", 0.8554, 0.1833, 0.9593], ["Hf", 0.0172, 0.6975, 0.6879], ["O", 0.4305, 0.9994, 0.7132], ["Hf", 0.0682, 0.9808, 0.7319], ["O", 0.6683, 0.8323, 0.6522], ["O", 0.981, 0.9804, 0.6509], ["Hf", 0.2844, 0.0087, 0.8012], ["Hf", 0.5325, 0.8658, 0.9353], ["O", 0.456, 0.9851, 0.6544], ["Hf", 0.8431, 0.3247, 0.9346], ["O", 0.8688, 0.0384, 0.8683], ["Hf", 0.9102, 0.0236, 0.7911], ["O", 0.6703, 0.3211, 0.9567], ["O", 0.9689, 0.5116, 0.9026], ["Hf", 0.8364, 0.8821, 0.6796], ["O", 0.2141, 0.6137, 0.7605], ["O", 0.18, 0.6557, 0.8587], ["O", 0.5332, 0.5346, 0.9628], ["O", 0.261, 0.1317, 0.7065], ["Er", 0.8764, 0.6639, 0.7988], ["O", 0.3477, 0.1901, 0.8256], ["O", 0.5864, 0.9972, 0.8468], ["O", 0.3681, 0.0959, 0.9042], ["Hf", 0.9555, 0.3421, 0.8127], ["Hf", 0.6644, 0.5198, 0.6819], ["O", 0.6915, 0.2607, 0.9022], ["Er", 0.5231, 0.8585, 0.68], ["O", 0.5007, 0.9887, 0.9596], ["O", 0.4966, 0.4694, 0.6547], ["O", 0.3285, 0.1592, 0.6526], ["O", 0.9128, 0.3261, 0.7663], ["O", 0.8125, 0.1704, 0.6539], ["Hf", 0.8251, 0.4214, 0.7446], ["O", 0.4919, 0.141, 0.7876], ["O", 0.5522, 0.3731, 0.8787], ["Hf", 0.579, 0.6875, 0.8165], ["O", 0.4034, 0.8182, 0.9019], ["Hf", 0.3507, 0.4999, 0.94], ["O", 0.1447, 0.8214, 0.9593], ["O", 0.2778, 0.3042, 0.8655], ["O", 0.8046, 0.8429, 0.818], ["O", 0.3768, 0.6808, 0.9593], ["Hf", 0.1963, 0.0042, 0.9361], ["Er", 0.6018, 0.0139, 0.7945], ["Hf", 0.2094, 0.6589, 0.8026], ["O", 0.3356, 0.6589, 0.6568], ["O", 0.3483, 0.3483, 0.778], ["O", 0.4543, 0.4784, 0.8296], ["O", 0.0005, 0.5401, 0.811], ["Er", 0.6534, 0.7863, 0.7434], ["O", 0.9767, 0.0581, 0.7052], ["Er", 0.9233, 0.0625, 0.9251], ["O", 0.8205, 0.1288, 0.8119], ["Hf", 0.2425, 0.317, 0.8211], ["O", 0.2715, 0.4989, 0.8983], ["O", 0.7394, 0.2311, 0.7161], ["Hf", 0.3062, 0.9984, 0.679], ["Hf", 0.7006, 0.6809, 0.9358], ["O", 0.8388, 0.5067, 0.7016], ["O", 0.1943, 0.3468, 0.6542], ["O", 0.567, 0.8051, 0.7851], ["Hf", 0.3336, 0.3126, 0.6805], ["O", 0.9386, 0.8104, 0.7055], ["O", 0.6327, 0.6905, 0.8601], ["Hf", 0.0951, 0.7828, 0.86], ["O", 0.2867, 0.4333, 0.7075], ["O", 0.101, 0.8156, 0.9044], ["Er", 0.7699, 0.4584, 0.8692], ["O", 0.9103, 0.879, 0.7623], ["O", 0.9491, 0.266, 0.9042], ["Hf", 0.5386, 0.3755, 0.7983], ["O", 0.7563, 0.0198, 0.7604], ["O", 0.1543, 0.83, 0.6559], ["O", 0.6379, 0.5964, 0.7857], ["O", 0.6935, 0.0131, 0.9106], ["O", 0.6884, 0.8428, 0.959], ["O", 0.8397, 0.6707, 0.6565], ["O", 0.0414, 0.0133, 0.9596], ["Hf", 0.8445, 0.8496, 0.8643], ["O", 0.666, 0.6779, 0.7024], ["O", 0.0902, 0.1272, 0.8105], ["O", 0.4134, 0.3759, 0.9186]]}, "structure_after_r2scan": {"lattice_angstrom": [[9.567, 5.524, 0.0], [-9.567, 5.524, 0.0], [0.0, 0.0, 45.683]], "sites_fractional": [["Ga", 0.9991, 0.4994, 0.6144], ["Ga", 0.1617, 0.8315, 0.6142], ["Ga", 0.9967, 0.9987, 0.6125], ["Ga", 0.166, 0.332, 0.614], ["Ga", 0.3332, 0.6654, 0.6161], ["Ga", 0.3308, 0.1658, 0.6124], ["Ga", 0.4972, 0.4978, 0.6143], ["Ga", 0.6657, 0.8336, 0.6124], ["Ga", 0.4929, 0.9995, 0.6148], ["Ga", 0.6647, 0.3345, 0.6147], ["Ga", 0.8334, 0.6675, 0.6151], ["Ga", 0.8286, 0.1635, 0.6143], ["N", 0.1665, 0.6663, 0.6013], ["N", 0.3274, 0.9973, 0.5999], ["N", 0.1649, 0.1668, 0.5996], ["N", 0.3331, 0.5007, 0.6004], ["N", 0.4959, 0.8334, 0.6008], ["N", 0.4987, 0.3326, 0.5999], ["N", 0.6652, 0.664, 0.6006], ["N", 0.8303, 0.001, 0.5989], ["N", 0.6605, 0.1653, 0.6007], ["N", 0.8337, 0.5007, 0.6006], ["N", 0.9976, 0.8304, 0.5995], ["N", 0.9987, 0.3325, 0.6008], ["Ga", 0.167, 0.6667, 0.558], ["Ga", 0.3326, 0.9994, 0.5572], ["Ga", 0.1664, 0.167, 0.5571], ["Ga", 0.3336, 0.5006, 0.5577], ["Ga", 0.4989, 0.8333, 0.5578], ["Ga", 0.5004, 0.3336, 0.5573], ["Ga", 0.6668, 0.6659, 0.5576], ["Ga", 0.833, 0.0006, 0.5569], ["Ga", 0.6656, 0.1664, 0.5578], ["Ga", 0.8336, 0.5004, 0.5577], ["Ga", 0.9996, 0.8324, 0.5572], ["Ga", 0.9998, 0.3332, 0.5577], ["N", 0.0, 0.5, 0.5433], ["N", 0.1667, 0.8333, 0.5433], ["N", 0.0, 0.0, 0.5433], ["N", 0.1667, 0.3333, 0.5433], ["N", 0.3333, 0.6667, 0.5433], ["N", 0.3333, 0.1667, 0.5433], ["N", 0.5, 0.5, 0.5433], ["N", 0.6667, 0.8333, 0.5433], ["N", 0.5, 0.0, 0.5433], ["N", 0.6667, 0.3333, 0.5433], ["N", 0.8333, 0.6667, 0.5433], ["N", 0.8333, 0.1667, 0.5433], ["Ga", 0.0, 0.5, 0.5005], ["Ga", 0.1667, 0.8333, 0.5005], ["Ga", 0.0, 0.0, 0.5005], ["Ga", 0.1667, 0.3333, 0.5005], ["Ga", 0.3333, 0.6667, 0.5005], ["Ga", 0.3333, 0.1667, 0.5005], ["Ga", 0.5, 0.5, 0.5005], ["Ga", 0.6667, 0.8333, 0.5005], ["Ga", 0.5, 0.0, 0.5005], ["Ga", 0.6667, 0.3333, 0.5005], ["Ga", 0.8333, 0.6667, 0.5005], ["Ga", 0.8333, 0.1667, 0.5005], ["N", 0.1667, 0.6667, 0.4865], ["N", 0.3333, 1.0, 0.4865], ["N", 0.1667, 0.1667, 0.4865], ["N", 0.3333, 0.5, 0.4865], ["N", 0.5, 0.8333, 0.4865], ["N", 0.5, 0.3333, 0.4865], ["N", 0.6667, 0.6667, 0.4865], ["N", 0.8333, 1.0, 0.4865], ["N", 0.6667, 0.1667, 0.4865], ["N", 0.8333, 0.5, 0.4865], ["N", 0.0, 0.8333, 0.4865], ["N", 1.0, 0.3333, 0.4865], ["Ga", 0.1667, 0.6667, 0.4436], ["Ga", 0.3333, 1.0, 0.4436], ["Ga", 0.1667, 0.1667, 0.4436], ["Ga", 0.3333, 0.5, 0.4436], ["Ga", 0.5, 0.8333, 0.4436], ["Ga", 0.5, 0.3333, 0.4436], ["Ga", 0.6667, 0.6667, 0.4436], ["Ga", 0.8333, 1.0, 0.4436], ["Ga", 0.6667, 0.1667, 0.4436], ["Ga", 0.8333, 0.5, 0.4436], ["Ga", 0.0, 0.8333, 0.4436], ["Ga", 1.0, 0.3333, 0.4436], ["N", 0.0, 0.5, 0.4296], ["N", 0.1667, 0.8333, 0.4296], ["N", 0.0, 0.0, 0.4296], ["N", 0.1667, 0.3333, 0.4296], ["N", 0.3333, 0.6667, 0.4296], ["N", 0.3333, 0.1667, 0.4296], ["N", 0.5, 0.5, 0.4296], ["N", 0.6667, 0.8333, 0.4296], ["N", 0.5, 0.0, 0.4296], ["N", 0.6667, 0.3333, 0.4296], ["N", 0.8333, 0.6667, 0.4296], ["N", 0.8333, 0.1667, 0.4296], ["Ga", 0.0, 0.5, 0.3868], ["Ga", 0.1667, 0.8333, 0.3868], ["Ga", 0.0, 0.0, 0.3868], ["Ga", 0.1667, 0.3333, 0.3868], ["Ga", 0.3333, 0.6667, 0.3868], ["Ga", 0.3333, 0.1667, 0.3868], ["Ga", 0.5, 0.5, 0.3868], ["Ga", 0.6667, 0.8333, 0.3868], ["Ga", 0.5, 0.0, 0.3868], ["Ga", 0.6667, 0.3333, 0.3868], ["Ga", 0.8333, 0.6667, 0.3868], ["Ga", 0.8333, 0.1667, 0.3868], ["N", 0.1667, 0.6667, 0.3728], ["N", 0.3333, 1.0, 0.3728], ["N", 0.1667, 0.1667, 0.3728], ["N", 0.3333, 0.5, 0.3728], ["N", 0.5, 0.8333, 0.3728], ["N", 0.5, 0.3333, 0.3728], ["N", 0.6667, 0.6667, 0.3728], ["N", 0.8333, 1.0, 0.3728], ["N", 0.6667, 0.1667, 0.3728], ["N", 0.8333, 0.5, 0.3728], ["N", 0.0, 0.8333, 0.3728], ["N", 1.0, 0.3333, 0.3728], ["H", 0.3333, 1.0, 0.3504], ["H", 0.1667, 0.1667, 0.3504], ["H", 0.3333, 0.5, 0.3504], ["H", 0.5, 0.8333, 0.3504], ["H", 0.6667, 0.6667, 0.3504], ["H", 0.6667, 0.1667, 0.3504], ["H", 0.8333, 0.5, 0.3504], ["H", 0.0, 0.8333, 0.3504], ["H", 1.0, 0.3333, 0.3504], ["Ga", 0.9986, 0.4984, 0.9999], ["Ga", 0.1657, 0.8309, 0.9997], ["Ga", 0.0055, 0.0007, 0.9996], ["Ga", 0.1677, 0.3339, 0.0005], ["Ga", 0.3394, 0.6691, 0.9996], ["Ga", 0.337, 0.1676, 0.9991], ["Ga", 0.5057, 0.5039, 0.0023], ["Ga", 0.6709, 0.8352, 1.0], ["Ga", 0.5008, 0.0, 0.9993], ["Ga", 0.6662, 0.3318, 0.9982], ["Ga", 0.8376, 0.6698, 0.0029], ["Ga", 0.8357, 0.1666, 0.9997], ["N", 0.1685, 0.6648, 0.0128], ["N", 0.3332, 0.9985, 0.0134], ["N", 0.1712, 0.1684, 0.0137], ["N", 0.3363, 0.5019, 0.0146], ["N", 0.5044, 0.8352, 0.0141], ["N", 0.5025, 0.3332, 0.0135], ["N", 0.6715, 0.6712, 0.0153], ["N", 0.8383, 0.0017, 0.0134], ["N", 0.6682, 0.1671, 0.0133], ["N", 0.8319, 0.4979, 0.014], ["N", 0.0044, 0.836, 0.0152], ["N", 0.0006, 0.3342, 0.0141], ["Ga", 0.1671, 0.6665, 0.0563], ["Ga", 0.3333, 0.9998, 0.0563], ["Ga", 0.1675, 0.1669, 0.0564], ["Ga", 0.3334, 0.5004, 0.0569], ["Ga", 0.5007, 0.8337, 0.0566], ["Ga", 0.5004, 0.3327, 0.0565], ["Ga", 0.6673, 0.6679, 0.0575], ["Ga", 0.8342, 0.0003, 0.0564], ["Ga", 0.6668, 0.1667, 0.0562], ["Ga", 0.8326, 0.4988, 0.0567], ["Ga", 0.0011, 0.8345, 0.0573], ["Ga", 0.0, 0.3335, 0.0567], ["N", 0.0, 0.5, 0.0709], ["N", 0.1667, 0.8333, 0.0709], ["N", 0.0, 0.0, 0.0709], ["N", 0.1667, 0.3333, 0.0709], ["N", 0.3333, 0.6667, 0.0709], ["N", 0.3333, 0.1667, 0.0709], ["N", 0.5, 0.5, 0.0709], ["N", 0.6667, 0.8333, 0.0709], ["N", 0.5, 0.0, 0.0709], ["N", 0.6667, 0.3333, 0.0709], ["N", 0.8333, 0.6667, 0.0709], ["N", 0.8333, 0.1667, 0.0709], ["Ga", 0.0, 0.5, 0.1137], ["Ga", 0.1667, 0.8333, 0.1137], ["Ga", 0.0, 0.0, 0.1137], ["Ga", 0.1667, 0.3333, 0.1137], ["Ga", 0.3333, 0.6667, 0.1137], ["Ga", 0.3333, 0.1667, 0.1137], ["Ga", 0.5, 0.5, 0.1137], ["Ga", 0.6667, 0.8333, 0.1137], ["Ga", 0.5, 0.0, 0.1137], ["Ga", 0.6667, 0.3333, 0.1137], ["Ga", 0.8333, 0.6667, 0.1137], ["Ga", 0.8333, 0.1667, 0.1137], ["N", 0.1667, 0.6667, 0.1277], ["N", 0.3333, 1.0, 0.1277], ["N", 0.1667, 0.1667, 0.1277], ["N", 0.3333, 0.5, 0.1277], ["N", 0.5, 0.8333, 0.1277], ["N", 0.5, 0.3333, 0.1277], ["N", 0.6667, 0.6667, 0.1277], ["N", 0.8333, 1.0, 0.1277], ["N", 0.6667, 0.1667, 0.1277], ["N", 0.8333, 0.5, 0.1277], ["N", 0.0, 0.8333, 0.1277], ["N", 1.0, 0.3333, 0.1277], ["Ga", 0.1667, 0.6667, 0.1706], ["Ga", 0.3333, 1.0, 0.1706], ["Ga", 0.1667, 0.1667, 0.1706], ["Ga", 0.3333, 0.5, 0.1706], ["Ga", 0.5, 0.8333, 0.1706], ["Ga", 0.5, 0.3333, 0.1706], ["Ga", 0.6667, 0.6667, 0.1706], ["Ga", 0.8333, 1.0, 0.1706], ["Ga", 0.6667, 0.1667, 0.1706], ["Ga", 0.8333, 0.5, 0.1706], ["Ga", 0.0, 0.8333, 0.1706], ["Ga", 1.0, 0.3333, 0.1706], ["N", 0.0, 0.5, 0.1846], ["N", 0.1667, 0.8333, 0.1846], ["N", 0.0, 0.0, 0.1846], ["N", 0.1667, 0.3333, 0.1846], ["N", 0.3333, 0.6667, 0.1846], ["N", 0.3333, 0.1667, 0.1846], ["N", 0.5, 0.5, 0.1846], ["N", 0.6667, 0.8333, 0.1846], ["N", 0.5, 0.0, 0.1846], ["N", 0.6667, 0.3333, 0.1846], ["N", 0.8333, 0.6667, 0.1846], ["N", 0.8333, 0.1667, 0.1846], ["Ga", 0.0, 0.5, 0.2274], ["Ga", 0.1667, 0.8333, 0.2274], ["Ga", 0.0, 0.0, 0.2274], ["Ga", 0.1667, 0.3333, 0.2274], ["Ga", 0.3333, 0.6667, 0.2274], ["Ga", 0.3333, 0.1667, 0.2274], ["Ga", 0.5, 0.5, 0.2274], ["Ga", 0.6667, 0.8333, 0.2274], ["Ga", 0.5, 0.0, 0.2274], ["Ga", 0.6667, 0.3333, 0.2274], ["Ga", 0.8333, 0.6667, 0.2274], ["Ga", 0.8333, 0.1667, 0.2274], ["N", 0.1667, 0.6667, 0.2414], ["N", 0.3333, 1.0, 0.2414], ["N", 0.1667, 0.1667, 0.2414], ["N", 0.3333, 0.5, 0.2414], ["N", 0.5, 0.8333, 0.2414], ["N", 0.5, 0.3333, 0.2414], ["N", 0.6667, 0.6667, 0.2414], ["N", 0.8333, 1.0, 0.2414], ["N", 0.6667, 0.1667, 0.2414], ["N", 0.8333, 0.5, 0.2414], ["N", 0.0, 0.8333, 0.2414], ["N", 1.0, 0.3333, 0.2414], ["H", 0.3333, 1.0, 0.2637], ["H", 0.1667, 0.1667, 0.2637], ["H", 0.3333, 0.5, 0.2637], ["H", 0.5, 0.8333, 0.2637], ["H", 0.6667, 0.6667, 0.2637], ["H", 0.6667, 0.1667, 0.2637], ["H", 0.8333, 0.5, 0.2637], ["H", 0.0, 0.8333, 0.2637], ["H", 1.0, 0.3333, 0.2637], ["O", 0.1574, 0.6452, 0.7039], ["O", 0.1618, 0.8622, 0.7144], ["O", 0.0772, 0.338, 0.8449], ["O", 0.0547, 0.9441, 0.8561], ["O", 0.9093, 0.6034, 0.76], ["Hf", 0.4472, 0.4806, 0.8781], ["O", 0.8401, 0.3151, 0.8532], ["Hf", 0.3858, 0.8255, 0.8603], ["O", 0.6963, 0.4332, 0.8222], ["O", 0.8241, 0.8347, 0.9083], ["O", 0.1056, 0.7928, 0.8115], ["O", 0.1795, 0.3538, 0.9611], ["Hf", 0.7406, 0.1175, 0.8726], ["Hf", 0.2395, 0.1073, 0.8709], ["O", 0.1553, 0.4299, 0.7982], ["O", 0.0044, 0.4992, 0.6564], ["O", 0.766, 0.5618, 0.9141], ["Hf", 0.8605, 0.1437, 0.7269], ["O", 0.377, 0.6955, 0.8267], ["O", 0.9962, 0.3447, 0.7047], ["O", 0.9651, 0.4934, 0.959], ["O", 0.33, 0.8581, 0.7816], ["Hf", 0.8233, 0.3262, 0.6772], ["O", 0.5045, 0.3549, 0.7047], ["O", 0.0228, 0.1653, 0.7551], ["O", 0.2918, 0.9387, 0.8512], ["O", 0.6846, 0.362, 0.6549], ["O", 0.3479, 0.1539, 0.9583], ["O", 0.5207, 0.6403, 0.9122], ["O", 0.8457, 0.6839, 0.9629], ["Hf", 0.287, 0.7878, 0.7366], ["Hf", 0.5071, 0.2656, 0.9229], ["Hf", 0.0764, 0.4355, 0.8807], ["O", 0.7126, 0.9521, 0.7052], ["Er", 0.4291, 0.1811, 0.7398], ["O", 0.2146, 0.033, 0.7628], ["O", 0.4447, 0.7674, 0.7239], ["Er", 0.1862, 0.3866, 0.7532], ["O", 0.1128, 0.0813, 0.9059], ["O", 0.8754, 0.6714, 0.854], ["Hf", 0.9682, 0.6516, 0.9334], ["O", 0.6196, 0.3591, 0.76], ["Hf", 0.1724, 0.493, 0.6812], ["O", 0.8477, 0.1764, 0.9593], ["Hf", 0.0123, 0.6979, 0.6874], ["O", 0.4207, 0.0039, 0.715], ["Hf", 0.0561, 0.9785, 0.7317], ["O", 0.6619, 0.8335, 0.6522], ["O", 0.9755, 0.981, 0.651], ["Hf", 0.2687, 0.9988, 0.8013], ["Hf", 0.5247, 0.8595, 0.9348], ["O", 0.4517, 0.9813, 0.6553], ["Hf", 0.8314, 0.3151, 0.9344], ["O", 0.8554, 0.0301, 0.8678], ["Hf", 0.8928, 0.0159, 0.791], ["O", 0.6603, 0.3144, 0.9569], ["O", 0.9552, 0.5017, 0.9027], ["Hf", 0.8305, 0.885, 0.6797], ["O", 0.2038, 0.6072, 0.7599], ["O", 0.1682, 0.6482, 0.8596], ["O", 0.524, 0.5278, 0.9625], ["O", 0.252, 0.1318, 0.707], ["Er", 0.8583, 0.6453, 0.8015], ["O", 0.331, 0.1806, 0.8253], ["O", 0.5719, 0.9879, 0.8462], ["O", 0.3541, 0.09, 0.9041], ["Hf", 0.9404, 0.3336, 0.8126], ["Hf", 0.6585, 0.5213, 0.6825], ["O", 0.6788, 0.252, 0.9021], ["Er", 0.5144, 0.8511, 0.6798], ["O", 0.4962, 0.983, 0.9596], ["O", 0.4925, 0.4706, 0.655], ["O", 0.326, 0.1599, 0.6532], ["O", 0.8946, 0.3221, 0.7667], ["O", 0.8132, 0.1758, 0.6538], ["Hf", 0.8086, 0.4173, 0.7448], ["O", 0.4752, 0.1305, 0.7875], ["O", 0.5429, 0.3688, 0.879], ["Hf", 0.567, 0.6801, 0.8162], ["O", 0.3964, 0.8144, 0.9013], ["Hf", 0.3403, 0.4931, 0.9397], ["O", 0.1356, 0.8159, 0.9593], ["O", 0.2644, 0.2957, 0.8653], ["O", 0.7956, 0.8343, 0.8175], ["O", 0.3693, 0.6752, 0.9592], ["Hf", 0.1828, 0.9972, 0.9359], ["Er", 0.587, 0.0063, 0.7946], ["Hf", 0.1944, 0.6491, 0.802], ["O", 0.3326, 0.6579, 0.657], ["O", 0.335, 0.3416, 0.7776], ["O", 0.4387, 0.4705, 0.8296], ["O", 0.9853, 0.5311, 0.8125], ["Er", 0.6477, 0.7944, 0.7426], ["O", 0.9672, 0.0593, 0.7053], ["Er", 0.9108, 0.0546, 0.9247], ["O", 0.8038, 0.1199, 0.812], ["Hf", 0.227, 0.3081, 0.8208], ["O", 0.2576, 0.4896, 0.8986], ["O", 0.733, 0.2325, 0.7153], ["Hf", 0.3024, 0.9994, 0.6798], ["Hf", 0.6909, 0.6742, 0.9354], ["O", 0.8333, 0.5088, 0.7021], ["O", 0.1904, 0.3474, 0.6544], ["O", 0.562, 0.8025, 0.7851], ["Hf", 0.3289, 0.3131, 0.6811], ["O", 0.9332, 0.8113, 0.7045], ["O", 0.6184, 0.6866, 0.8596], ["Hf", 0.0809, 0.7734, 0.8599], ["O", 0.2788, 0.4312, 0.7082], ["O", 0.0872, 0.8081, 0.9044], ["Er", 0.7585, 0.4481, 0.87], ["O", 0.8879, 0.8795, 0.7596], ["O", 0.9378, 0.2571, 0.9042], ["Hf", 0.5255, 0.3665, 0.7992], ["O", 0.7394, 0.0205, 0.7601], ["O", 0.1512, 0.832, 0.6559], ["O", 0.6292, 0.5842, 0.7878], ["O", 0.6867, 0.0083, 0.9108], ["O", 0.6807, 0.8372, 0.9587], ["O", 0.834, 0.669, 0.6564], ["O", 0.0293, 0.008, 0.9594], ["Hf", 0.832, 0.8422, 0.864], ["O", 0.66, 0.6805, 0.7025], ["O", 0.0726, 0.119, 0.8104], ["O", 0.3997, 0.3668, 0.9185]]}, "definitions": "The barrier for holes is the channel's valence edge less the insulator's, and that for electrons is the insulator's conduction edge less the channel's. By our own rule, the glass's valence edge passes over one filled level for every 20 anions, which in oxides usually puts it 0.2 to 0.7 eV under the highest, and with nitrogen can put it further. Its conduction edge passes over up to as many empty levels that are spread over fewer than ten atoms.", "run_times": ["r²SCAN and HSE06 on the channel's crystal in our DFT code (4 atoms): 11 s on 16 vCPUs (Intel Xeon).", "melt, quench and vibrations of the glass with PET-MAD, 6 runs (87 atoms): 873 to 2,507 s each on 4 vCPUs (AMD EPYC, Intel Xeon).", "r²SCAN relaxation of the glass in our DFT code, 6 runs (87 atoms): 126 to 917 s each on 16 vCPUs (AMD EPYC, Intel Xeon).", "levels of the glass in our DFT code, once with HSE06 and twice with dielectric-dependent PBE0, 6 runs (87 atoms): 383 to 683 s each on 16 vCPUs (Intel Xeon).", "melt and quench of the insulator on the channel with PET-MAD, 10 runs (293 atoms): 620 to 1,708 s each on 16 vCPUs (AMD EPYC, Intel Xeon).", "r²SCAN relaxation of the stack in our DFT code, 10 runs (383 atoms): 606 to 1,293 s each on 16 vCPUs (Intel Xeon)."]}